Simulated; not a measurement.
{"formula": "CsDyZnSe3", "space_group": "Cmcm", "property": "infrared spectrum", "method": {"name": "r²SCAN+rVV10, from the harmonic vibrations at Γ and the Born charges, with the response to a field in r²SCAN", "program": "our DFT code", "known_error": "In our tests of r²SCAN on 200 measured infrared and Raman lines of 41 crystals, half of the frequencies were within 1.6% and nine in ten within 7%, soft ones worst, but no intensity was compared with a measurement; none of those tests used our PAW files with 4f in the core."}, "notes": ["By symmetry, the optical modes are 5Ag + 4B1g + B2g + 5B3g, seen in Raman spectra alone; 6B1u + 6B2u + 4B3u, seen in infrared spectra alone; and 2Au, seen in neither.", "Only a few kinds of bond are examined in naming a mode's motion, so it may also stretch others.", "The lines are at their harmonic, transverse frequencies. Stability away from Γ wasn't calculated. Intensities are areas, averaged over directions and for a mole of the formula as it's written. A relative one has the largest as 100, and is null where symmetry forbids the line. Brackets give the direction of the field that is absorbed. Only the main shares of the kinetic energy are given.", "The remaining notes are on the crystal's structure and ground state.", "Dy is calculated as trivalent, with its 4f electrons held in the core, so their moment and levels are left out. Its PAW file is pslibrary's, regenerated with an added f projector that was set by agreement with VASP.", "The gap in r²SCAN+rVV10 is usually too narrow, but the 4f levels that are left out, above all Pr's and Tb's, can really lie inside a wide gap, and make the real one narrower still."], "structure": {"cell": {"a": 4.119, "b": 15.79, "c": 10.877}, "sites": [["Cs", "4c", 0, 0.259, 0.25], ["Dy", "4a", 0, 0, 0], ["Zn", "4c", 0, 0.5407, 0.25], ["Se", "4c", 0, 0.9459, 0.25], ["Se", "8f", 0, 0.3809, 0.5582]], "relaxed_in": "r²SCAN+rVV10", "starting_structure": "a measured one from the Crystallography Open Database"}, "values": {"infrared_active_lines": 16, "strongest_line_cm-1": 128, "its_intensity_km_per_mol": 336, "total_intensity_km_per_mol": 983, "highest_polar_longitudinal_frequency_cm-1": 245, "lines": [{"frequency_cm-1": 36, "symmetry": "B1u (∥ c)", "relative_intensity": 0, "raman_active": false, "kinetic_energy": "Cs 40%, Dy 33%, Se 26%"}, {"frequency_cm-1": 47, "symmetry": "B1g", "relative_intensity": null, "raman_active": true, "kinetic_energy": "Cs 88%"}, {"frequency_cm-1": 52, "symmetry": "Ag", "relative_intensity": null, "raman_active": true, "kinetic_energy": "Cs 50%, Se 28%, Zn 22%"}, {"frequency_cm-1": 52, "symmetry": "B3g", "relative_intensity": null, "raman_active": true, "kinetic_energy": "Cs 99%"}, {"frequency_cm-1": 52, "symmetry": "Au", "relative_intensity": null, "raman_active": false, "kinetic_energy": "Dy 62%, Se 38%"}, {"frequency_cm-1": 57, "symmetry": "B3u (∥ a)", "relative_intensity": 0, "raman_active": false, "kinetic_energy": "Cs 75%, Dy 17%"}, {"frequency_cm-1": 63, "symmetry": "B1u (∥ c)", "relative_intensity": 2, "raman_active": false, "kinetic_energy": "Cs 37%, Dy 33%, Se 27%"}, {"frequency_cm-1": 77, "symmetry": "B2u (∥ b)", "relative_intensity": 5, "raman_active": false, "kinetic_energy": "Cs 39%, Dy 30%, Se 22%"}, {"frequency_cm-1": 77, "symmetry": "B1g", "relative_intensity": null, "raman_active": true, "kinetic_energy": "Zn 53%, Se 37%"}, {"frequency_cm-1": 80, "symmetry": "Ag", "relative_intensity": null, "raman_active": true, "kinetic_energy": "Cs 48%, Se 30%, Zn 21%"}, {"frequency_cm-1": 82, "symmetry": "B2u (∥ b)", "relative_intensity": 7, "raman_active": false, "kinetic_energy": "Cs 38%, Se 33%, Zn 25%"}, {"frequency_cm-1": 83, "symmetry": "B3u (∥ a)", "relative_intensity": 2, "raman_active": false, "kinetic_energy": "Zn 44%, Se 32%, Dy 22%"}, {"frequency_cm-1": 86, "symmetry": "B3g", "relative_intensity": null, "raman_active": true, "kinetic_energy": "Se 64%, Zn 35%"}, {"frequency_cm-1": 96, "symmetry": "B1u (∥ c)", "relative_intensity": 21, "raman_active": false, "kinetic_energy": "Dy 43%, Se 40%, Zn 17%"}, {"frequency_cm-1": 112, "symmetry": "B2u (∥ b)", "relative_intensity": 0, "raman_active": false, "kinetic_energy": "Dy 77%"}, {"frequency_cm-1": 128, "symmetry": "Au", "relative_intensity": null, "raman_active": false, "kinetic_energy": "Se 62%, Dy 38%"}, {"frequency_cm-1": 128, "symmetry": "B2g", "relative_intensity": null, "raman_active": true, "kinetic_energy": "Se 100%"}, {"frequency_cm-1": 128, "symmetry": "B3u (∥ a)", "relative_intensity": 100, "raman_active": false, "kinetic_energy": "Se 61%, Dy 34%"}, {"frequency_cm-1": 131, "symmetry": "B1g", "relative_intensity": null, "raman_active": true, "kinetic_energy": "Se 94%"}, {"frequency_cm-1": 148, "symmetry": "B3g", "relative_intensity": null, "raman_active": true, "kinetic_energy": "Se 96%"}, {"frequency_cm-1": 149, "symmetry": "B1u (∥ c)", "relative_intensity": 47, "raman_active": false, "kinetic_energy": "Se 51%, Dy 39%"}, {"frequency_cm-1": 152, "symmetry": "B1g", "relative_intensity": null, "raman_active": true, "kinetic_energy": "Se 62%, Zn 38%", "motion": "stretches Zn–Se"}, {"frequency_cm-1": 154, "symmetry": "B3u (∥ a)", "relative_intensity": 21, "raman_active": false, "kinetic_energy": "Se 61%, Zn 39%", "motion": "stretches Zn–Se"}, {"frequency_cm-1": 158, "symmetry": "Ag", "relative_intensity": null, "raman_active": true, "kinetic_energy": "Se 98%"}, {"frequency_cm-1": 166, "symmetry": "B2u (∥ b)", "relative_intensity": 0, "raman_active": false, "kinetic_energy": "Se 94%"}, {"frequency_cm-1": 169, "symmetry": "Ag", "relative_intensity": null, "raman_active": true, "kinetic_energy": "Se 86%"}, {"frequency_cm-1": 172, "symmetry": "B1u (∥ c)", "relative_intensity": 43, "raman_active": false, "kinetic_energy": "Se 78%, Dy 20%"}, {"frequency_cm-1": 173, "symmetry": "B2u (∥ b)", "relative_intensity": 13, "raman_active": false, "kinetic_energy": "Se 53%, Dy 46%"}, {"frequency_cm-1": 191, "symmetry": "B3g", "relative_intensity": null, "raman_active": true, "kinetic_energy": "Se 100%"}, {"frequency_cm-1": 197, "symmetry": "Ag", "relative_intensity": null, "raman_active": true, "kinetic_energy": "Se 58%, Zn 42%", "motion": "stretches Zn–Se"}, {"frequency_cm-1": 220, "symmetry": "B2u (∥ b)", "relative_intensity": 16, "raman_active": false, "kinetic_energy": "Se 46%, Zn 42%", "motion": "stretches Zn–Se"}, {"frequency_cm-1": 233, "symmetry": "B1u (∥ c)", "relative_intensity": 15, "raman_active": false, "kinetic_energy": "Zn 56%, Se 38%", "motion": "stretches Zn–Se"}, {"frequency_cm-1": 235, "symmetry": "B3g", "relative_intensity": null, "raman_active": true, "kinetic_energy": "Zn 62%, Se 38%", "motion": "stretches Zn–Se"}]}, "ground_state": {"method": "r²SCAN+rVV10", "program": "our DFT code", "energy_above_hull_meV_per_atom": 0, "magnetic_order_without_4f_moments": "none"}, "notes_on_the_results": {"notes": ["The Born charges, as means over directions and each element's atoms, are 1.42 for Cs, 3.55 for Dy, 1.54 for Zn and −2.17 for Se. A line's dipole needn't follow from the mean Born charges, since their principal values run from 1.11 to 1.90 for Cs, from 1.67 to 4.56 for Dy, from 0.81 to 1.95 for Zn and from −3.22 to −1.17 for Se."]}, "run_times": {"this_property": ["Our DFT code, r²SCAN+rVV10 finite-difference Γ-point phonons with their ground state (12 atoms, 81 k-points): 7.2 min on 16 vCPUs (AMD EPYC).", "Our DFT code, r²SCAN DFPT permittivity and Born charges with their ground state (12 atoms, 81 k-points, 768-point k-mesh for the field's response in a reduced basis): 10 min on 16 vCPUs (AMD EPYC).", "Together these used 4.6 vCPU-hours."]}}